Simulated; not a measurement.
{"material": "GaN with Mg on 16.7% of the cation sites and Hf on 16.7% of the cation sites, as a (0001) film at 0% biaxial strain", "wanted": "its permittivity, stiffness and piezoelectric constants", "series": ["GaN with 8 Mg on cation sites and 8 X on cation sites, in a cell of 48 formula units, as a film at 0% strain: the element X changes", "GaN with n Mg on cation sites and n Hf on cation sites, in a cell of 48 formula units, as a film at 0% strain: the number n changes", "GaN with 8 X on cation sites and 8 Hf on cation sites, in a cell of 48 formula units, as a film at 0% strain: the element X changes", "GaN with 8 Mg on cation sites and 8 Hf on cation sites, in a cell of 48 formula units, as a film: the strain changes"], "method": "Plane-wave PAW DFT in our DFT code, at 0 K, in a neutral periodic cell of 48 formula units, Ga32Mg8Hf8N48, with a smooth cutoff centred at 570 eV (510 in HSE06). Structures were searched with the learned potential PET-MAD, and relaxed on the forces of r²SCAN+rVV10. The cations are in one fixed quasi-random arrangement. The film is a bulk cell with no surfaces, whose plane is held at this strain from the same composition's stress-free wurtzite phase (positive is tensile). Its height is free. Values in r²SCAN, PBEsol and LDA are each relaxed again in that functional, on its own lattice. Gaps are between the last filled and the first empty level on four k-points that include Γ, after a search for lower electronic states, and HSE06's are on the r²SCAN+rVV10 structures. Optical permittivities and Born charges are by perturbation theory, on k-points that our DFT code refines. The ions' harmonic response, the stiffness and the Berry phases are by finite differences on a shifted 2×2×2 k-mesh.", "definitions": "Permittivities are relative and at fixed strain, stiffnesses are at fixed field, and piezoelectric constants are the proper ones. All are those of one domain, with no part from moving walls, hopping defects or a change of phase. Axis 3 is c, from a cation to the anion that it bonds along c, and the tensors are averaged about it. d33f = e33/C33 and e31f = e31 − e33·C13/C33 are a clamped film's, kt² = e33²/(e33² + ε₀·ε33·C33), and the sound speed is the longitudinal one at open circuit. Stiffnesses are the slopes of the stress in the strained state, and C13 is that of σ3. The effective polar frequency is that at which one vibration with all the Born charges' strength would give the ions' part of the permittivity. The shifts are means along axis 3, for a field or a strain along it, and linearity is tested only there. Coordinations are Hoppe's effective ones.", "known_errors": ["Mean errors of r²SCAN+rVV10 against measurements at room temperature, with marks that were set beforehand: undoped wurtzites' stiffness, 5% on 15 values (mark 10%); undoped wurtzites' piezoelectric constants, 17% on 6 values (mark 20%); undoped wurtzites' static permittivity, 8% on 5 values (mark 15%); d33 in wurtzite alloys other than AlScN, 57% on 4 values (mark 30%), which misses; their gain in d33, 37% on 6 changes with doping (mark 50%); wurtzites' optical permittivity, 12% on 11 values (mark 10%) and 37% on 5 changes with doping (mark 50%), which misses.", "For GaN alone, the sizes were off by these amounts: static permittivity +0 to +1% (2 values); stiffness −2 to +5% (5 values); optical permittivity +1% (1 value).", "Most alloys' measured values are films' or resonators', and laboratories differ by up to about half, so that error may not all be the method's. Strained films, GaN's piezoelectric constants and hosts other than AlN, GaN and ZnO weren't checked against measurements.", "Against denser k-meshes, in three alloys, the semilocal permittivities, stiffnesses and e33 moved by 0.2% at most, and the shears' e by under 2%.", "In 8 polar cells VASP, along our DFT code's patterns of shifts, differed on average by 12.6% in the ions' part of ε33, 1.2% in e33 and 0.3% in C33.", "In 12 nitride alloys, the standard deviation between two or three quasi-random arrangements was 0 to 8% in e33, 1 to 12% in d33f and 0 to 5% in ε33."], "phases": {"wurtzite": {"static_permittivity_33": {"r²SCAN+rVV10": 12.33, "r²SCAN": 12.34, "PBEsol": 13.09, "LDA": 12.75}, "static_permittivity_11": {"r²SCAN+rVV10": 10.16, "r²SCAN": 10.22, "PBEsol": 10.8, "LDA": 10.47}, "optical_permittivity_33": {"r²SCAN+rVV10": 5.76, "r²SCAN": 5.74, "PBEsol": 6.32, "LDA": 6.19}, "optical_permittivity_11": {"r²SCAN+rVV10": 5.57, "r²SCAN": 5.55, "PBEsol": 6.08, "LDA": 5.97}, "e33_C_per_m2": {"r²SCAN+rVV10": 1.66, "r²SCAN": 1.55, "PBEsol": 1.6, "LDA": 1.72}, "e31_C_per_m2": {"r²SCAN+rVV10": -0.51, "r²SCAN": -0.48, "PBEsol": -0.5, "LDA": -0.54}, "e15_C_per_m2": {"r²SCAN+rVV10": -0.28, "r²SCAN": -0.25, "PBEsol": -0.27, "LDA": -0.3}, "d33f_pm_per_V": {"r²SCAN+rVV10": 6.58, "r²SCAN": 6.11, "PBEsol": 6.71, "LDA": 6.87}, "e31f_C_per_m2": {"r²SCAN+rVV10": -1.25, "r²SCAN": -1.14, "PBEsol": -1.23, "LDA": -1.34}, "thickness_coupling_kt2_percent": {"r²SCAN+rVV10": 9.1, "r²SCAN": 8.0, "PBEsol": 8.5, "LDA": 9.5}, "C33_GPa": {"r²SCAN+rVV10": 253, "r²SCAN": 253, "PBEsol": 239, "LDA": 251}, "C11_GPa": {"r²SCAN+rVV10": 288, "r²SCAN": 286, "PBEsol": 271, "LDA": 288}, "C12_GPa": {"r²SCAN+rVV10": 133, "r²SCAN": 128, "PBEsol": 126, "LDA": 135}, "C13_GPa": {"r²SCAN+rVV10": 113, "r²SCAN": 109, "PBEsol": 108, "LDA": 116}, "C44_GPa": {"r²SCAN+rVV10": 79, "r²SCAN": 80, "PBEsol": 74, "LDA": 77}, "sound_speed_along_c_km_per_s": {"r²SCAN+rVV10": 6.56, "r²SCAN": 6.55, "PBEsol": 6.37, "LDA": 6.48}, "gap_eV": {"r²SCAN+rVV10": 2.1, "r²SCAN": 2.1, "PBEsol": 1.63, "LDA": 1.81, "HSE06": 2.9}, "lattice_constants_A": {"r²SCAN+rVV10": [3.278, 5.208], "r²SCAN": [3.285, 5.223], "PBEsol": [3.282, 5.218], "LDA": [3.252, 5.17]}, "what_explains_them_in_r²SCAN+rVV10": {"c_over_a": 1.589, "mean_u": 0.3832, "least_and_most_buckling_of_a_column_A": [0.46, 0.69], "volume_per_cation_site_A3": 24.24, "density_g_per_cm3": 6.46, "by_element": {"Ga": {"coordination": 3.9, "bond_A": 1.955, "bader_charge_e": 1.65, "born_charge_11_33_e": [2.69, 2.8], "shift_against_N_pm_per_MV_per_cm": 0.27, "shift_against_N_pm_per_percent_of_strain": 0.87}, "Mg": {"coordination": 4.0, "bond_A": 2.063, "bader_charge_e": 1.7, "born_charge_11_33_e": [1.88, 2.04], "shift_against_N_pm_per_MV_per_cm": 0.29, "shift_against_N_pm_per_percent_of_strain": 1.31}, "Hf": {"coordination": 4.0, "bond_A": 2.042, "bader_charge_e": 2.33, "born_charge_11_33_e": [3.51, 3.97], "shift_against_N_pm_per_MV_per_cm": 0.4, "shift_against_N_pm_per_percent_of_strain": 2.41}, "N": {"coordination": 3.9, "bond_A": 1.985, "bader_charge_e": -1.77, "born_charge_11_33_e": [-2.69, -2.87]}}, "mean_stress_in_the_plane_GPa": 0.0, "effective_polar_frequency_11_33_per_cm": [532, 472], "ions'_part_of_the_permittivity_33": {"linear": 6.57, "between fields of ±1 MV/cm": 6.58}, "with_the_ions_clamped": {"e33_C_per_m2": -0.77, "C33_GPa": 390}, "ions'_part_of_e33_C_per_m2": {"linear": 2.43, "between strains of ±0.5%": 2.43}}, "second_code": {"method": "VASP 6.6.1, in r²SCAN+rVV10 at 600 eV on a shifted 2×2×2 k-mesh, from its own forces, stresses and Berry phases at our DFT code's structure, with the ions free only along our DFT code's patterns of shifts", "ions'_part_of_the_permittivity_33": {"our DFT code": 6.57, "VASP": 6.47}, "e33_C_per_m2": {"our DFT code": 1.66, "VASP": 1.71}, "C33_GPa": {"our DFT code": 253, "VASP": 251}}}}, "changes": {"from": "GaN with Mg on 16.7% of the cation sites and Hf on 16.7% of the cation sites, stress-free", "the wurtzite phase's static permittivity along c": {"r²SCAN+rVV10": 0.0, "r²SCAN": 0.0, "PBEsol": 0.0, "LDA": 0.0, "methods_agree_on_the_sign": "too close to tell"}, "the wurtzite phase's e33, in C/m²": {"r²SCAN+rVV10": 0.0, "r²SCAN": 0.0, "PBEsol": 0.0, "LDA": 0.0, "methods_agree_on_the_sign": "too close to tell"}, "the wurtzite phase's d33 with its plane clamped, in pm/V": {"r²SCAN+rVV10": 0.0, "r²SCAN": 0.01, "PBEsol": 0.0, "LDA": 0.01, "methods_agree_on_the_sign": "too close to tell"}, "the wurtzite phase's thickness coupling kt², in %": {"r²SCAN+rVV10": 0.0, "r²SCAN": 0.1, "PBEsol": 0.0, "LDA": 0.0, "methods_agree_on_the_sign": "too close to tell"}, "the wurtzite phase's C33, in GPa": {"r²SCAN+rVV10": 0, "r²SCAN": 0, "PBEsol": 0, "LDA": 0, "methods_agree_on_the_sign": "too close to tell"}}, "r²SCAN+rVV10_structure_of_the_wurtzite_phase": {"cell_A": [[9.835, 0.0, 0.0], [0.0, 11.356, 0.0], [0.0, 0.0, 10.417]], "fractional_positions": {"Ga": "0.9941 0.0060 0.9971; 0.1683 0.2417 0.0015; 0.0034 0.1619 0.2501; 0.9951 0.0048 0.5027; 0.1632 0.2483 0.5034; 0.0002 0.1689 0.7495; 0.1689 0.4106 0.7476; 0.9946 0.6714 0.2563; 0.1633 0.9292 0.2519; 0.9977 0.4958 0.5116; 0.9919 0.6679 0.7457; 0.1675 0.9287 0.7503; 0.3289 0.1653 0.2558; 0.5025 0.4058 0.2549; 0.5040 0.2435 0.5080; 0.3369 0.4957 0.0030; 0.5058 0.7544 0.9904; 0.5028 0.9271 0.2550; 0.5112 0.7589 0.5090; 0.4979 0.9155 0.7510; 0.8321 0.2403 0.9952; 0.6672 0.1578 0.2550; 0.6682 0.9978 0.5033; 0.8329 0.2438 0.5052; 0.6672 0.1627 0.7454; 0.8276 0.4120 0.7472; 0.6600 0.5006 0.9919; 0.8337 0.9231 0.2528; 0.6718 0.4999 0.5100; 0.8307 0.7555 0.5060; 0.6688 0.6680 0.7520; 0.8355 0.9220 0.7538", "Mg": "0.1673 0.4084 0.2487; 0.3367 0.0012 0.9988; 0.3368 0.0048 0.4969; 0.3331 0.1620 0.7431; 0.5021 0.4151 0.7455; 0.3386 0.6658 0.7576; 0.6686 0.9951 0.9954; 0.8279 0.7586 0.9945", "Hf": "0.9983 0.4958 0.9887; 0.1577 0.7597 0.9895; 0.1648 0.7566 0.5076; 0.5009 0.2483 0.9950; 0.3339 0.6702 0.2327; 0.3338 0.4953 0.4963; 0.8353 0.4094 0.2505; 0.6702 0.6689 0.2468", "N": "0.9974 0.0012 0.1886; 0.1639 0.2398 0.1878; 0.9973 0.1676 0.4383; 0.1558 0.4164 0.4456; 0.9992 0.0050 0.6883; 0.1568 0.2522 0.6879; 0.0001 0.1716 0.9384; 0.1753 0.4122 0.9415; 0.9966 0.5083 0.1865; 0.1541 0.7573 0.1922; 0.9942 0.6625 0.4457; 0.1533 0.9205 0.4376; 0.9973 0.4987 0.7010; 0.1579 0.7541 0.7032; 0.9942 0.6639 0.9331; 0.1577 0.9279 0.9376; 0.3336 0.9998 0.2025; 0.5028 0.2446 0.1963; 0.3328 0.1816 0.4407; 0.5146 0.4129 0.4418; 0.3337 0.9882 0.6900; 0.5099 0.2449 0.6898; 0.3299 0.1721 0.9419; 0.4978 0.4221 0.9453; 0.3444 0.4946 0.1975; 0.5050 0.7604 0.1870; 0.3389 0.6728 0.4344; 0.5111 0.9131 0.4391; 0.3240 0.4977 0.6860; 0.5095 0.7491 0.6903; 0.3332 0.6646 0.9677; 0.4997 0.9087 0.9352; 0.6685 0.9993 0.1957; 0.8333 0.2400 0.1871; 0.6698 0.1643 0.4415; 0.8346 0.4145 0.4469; 0.6691 0.9977 0.6895; 0.8339 0.2490 0.6905; 0.6726 0.1675 0.9329; 0.8222 0.4096 0.9417; 0.6638 0.4936 0.1878; 0.8389 0.7562 0.1971; 0.6704 0.6650 0.4433; 0.8350 0.9172 0.4421; 0.6764 0.5057 0.6920; 0.8328 0.7535 0.6917; 0.6619 0.6615 0.9427; 0.8434 0.9230 0.9349"}}, "run_times": ["one phase's search with PET-MAD, and its r²SCAN+rVV10 relaxations in our DFT code, 2 runs (96 atoms): 219 to 232 s each on 8 vCPUs (AMD EPYC).", "one phase's r²SCAN+rVV10 relaxations in our DFT code as a clamped film, with starts and steps from PET-MAD (96 atoms): 176 s on 8 vCPUs (Intel Xeon).", "r²SCAN+rVV10 relaxations and responses to fields and strains, for 1 phase, in our DFT code (96 atoms): 138 s on one H100.", "the phases relaxed again in r²SCAN, in our DFT code, with steps from PET-MAD (96 atoms): 123 s on 8 vCPUs (Intel Xeon).", "r²SCAN relaxations and responses to fields and strains, for 1 phase, in our DFT code (96 atoms): 91 s on one H100.", "the phases relaxed again in PBEsol, in our DFT code, with steps from PET-MAD (96 atoms): 83 s on 8 vCPUs (Intel Xeon).", "PBEsol relaxations and responses to fields and strains, for 1 phase, in our DFT code (96 atoms): 82 s on one H100.", "the phases relaxed again in LDA, in our DFT code, with steps from PET-MAD (96 atoms): 155 s on 8 vCPUs (Intel Xeon).", "LDA relaxations and responses to fields and strains, for 1 phase, in our DFT code (96 atoms): 73 s on one H100.", "HSE06 single points in our DFT code, with a search for lower electronic states (96 atoms): 14 s on one H100."]}